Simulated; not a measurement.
{"formula": "AlN", "space_group": "P6_3mc", "property": "Raman spectrum", "method": {"name": "harmonic modes at Γ, from force constants, Born charges and Raman tensors by perturbation theory in r²SCAN, with Placzek's formula for a powder's areas at 532 nm and 300 K, off resonance", "program": "The DFT code for the Raman tensors, 0.2.0 for the vibrations, the Born charges and the permittivity, and 0.2.0 for the crystal's structure, with our own scripts for the modes, their symmetries and their areas", "known_error": "In our tests on 40 insulators, half of 110 measured Raman lines were met within 1.4%, and nine in ten within 7%; the line of largest area was the one that is measured strongest in 8 of 10 crystals (whose spectra we took from memory), and no efficiency was set against a measured one."}, "notes": ["Strongest means of largest area. Widths aren't calculated, and a narrow line may stand taller.", "Stability away from Γ wasn't calculated.", "The remaining notes are on the crystal's structure and ground state.", "The gap in r²SCAN is typically 20 to 30% too narrow, by our tests."], "caution": "The crystal's structure or ground state is in some doubt; see the notes after the results.", "values": {"lines_allowed_by_symmetry": 4, "strongest_line_cm-1": 664, "strongest_line_percent_of_area": 46, "strongest_line_efficiency_1e-9_per_cm_per_sr": 37, "total_efficiency_1e-9_per_cm_per_sr": 81, "lines": [{"frequency_cm-1": 250, "symmetry": "E2", "area_percent_of_strongest": 3, "kinetic_energy_and_motion": "Al 71%, N 29%"}, {"frequency_cm-1": 621, "symmetry": "A1", "area_percent_of_strongest": 76, "kinetic_energy_and_motion": "N 66%, Al 34%; stretches Al–N"}, {"frequency_cm-1": 664, "symmetry": "E2", "area_percent_of_strongest": 100, "kinetic_energy_and_motion": "N 71%, Al 29%; stretches Al–N"}, {"frequency_cm-1": 677, "symmetry": "E1", "area_percent_of_strongest": 37, "kinetic_energy_and_motion": "N 66%, Al 34%; stretches Al–N"}], "optical_modes_by_where_symmetry_allows_them": {"Raman": "2E2", "Raman and infrared": "A1 + E1", "neither Raman nor infrared": "2B1"}, "mean_electronic_permittivity": 4.2}, "measured": ["Measured: electronic permittivity 4.6."], "structure": {"cell": {"a": 3.107, "c": 4.978}, "sites": [["Al", "2b", "1/3", "2/3", 0], ["N", "2b", "1/3", "2/3", 0.3816]], "relaxed_in": "r²SCAN", "starting_structure": "a measured one from the Crystallography Open Database"}, "ground_state": {"method": "r²SCAN", "program": "dft", "energy_above_hull_meV_per_atom": 0, "magnetic_order": "none"}, "notes_on_the_results": {"notes": ["This crystal's measured lines, matched by symmetry and order, are as quoted by López-Apreza et al. (arXiv:0811.0380) and from Popov et al. (arXiv:2104.03738).", "Polar modes are given at their transverse frequencies, with only the Raman area that is scattered near those. Their longitudinal and oblique waves scatter at other frequencies, up to 924 cm⁻¹, and are left out of the lines, the total and the shares.", "The structure was relaxed with older ones. The vibrations, the Born charges and the permittivity have the older ones too.", "The remaining notes are on the crystal's structure and ground state.", "Only estimates put some other structures of this formula higher, so one may still be lower. They rest partly on a stored DFT result in the DFT code's r²SCAN, and partly on structures that a learned potential relaxed, and DFT didn't."]}, "run_times": {"this_property": ["r²SCAN DFPT Γ-point phonons, permittivity and Born charges with their ground state (4 atoms, 320 k-points, 384-point k-mesh for the field's response in a reduced basis): 82 s on 4 vCPUs (Intel Xeon).", "r²SCAN DFPT Raman tensors and χ⁽²⁾ with their ground state (4 atoms, 100 k-points, further k-points of its own for the field's response): 12 s on 16 vCPUs (Intel Xeon).", "Together these used 8.7 vCPU-minutes."]}}